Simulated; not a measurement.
{"material": "amorphous Ge₄₈Se₂₃Te₂₁S₈", "family": "selector and phase-change alloys", "design": {"base": "Ge", "second": "S", "second_percent": 8, "third": "Te", "third_percent": 21, "fourth": "Se", "fourth_percent": 23}, "nominal_atomic_percent": {"Ge": 48.0, "S": 8.0, "Se": 23.0, "Te": 21.0}, "method": "One cell of this glass, which learned potentials quenched from the melt and DFT then relaxed. One cell's values scatter about the glass's. The melts were cooled under a load, which was chosen to bring six trial glasses near their measured densities. So fast a quench leaves more disorder than a real glass has, and the composition may really crystallise or unmix. VASP then calculated the cells in r²SCAN+rVV10 at one k-point, without spin. A cell counts as relaxed if no force is over 0.15 eV/Å. A learned potential proposes how the ions follow a strain or a field, and directions in which it slides are pinned. That can leave one cell's modulus a fifth too high. The moduli are Voigt's averages, an upper bound. Neighbours are counted within 0.4 Å of the sum of their covalent radii but not across four-membered rings, and their means are over the atoms. The mean bond length averages each kind of bond's median. The formation energy is from the elements' crystals and molecules, whose runs had their own cutoff and k-meshes, with no correction. The electrons' responses are plain r²SCAN's. The spectrum is of independent electrons on a finer mesh, with the empty bands raised by HSE06's shift. Tauc's line is fitted where α is 100,000 to 400,000 per cm. The index is at 1550 nm, from that spectrum alone. The index leaves out the defects' absorption, below the Tauc gap or under 0.25 eV in r²SCAN. A nearly gapless cell's index can be a fifth from the others'.", "check_against_measurements": {"summary": "Against measurements on chalcogenide films and glasses, this method's mean error, and its root-mean-square error in a change, were: density 3% low and 4% (32 cases, and 1 with no value); Young's modulus 14% low and 20% (32 cases); index 7% high and 11% (18 cases); dielectric constant κ 4% high and 24% (8 cases, and 2 with no value); Tauc gap 22% low and 29% (27 cases). Over amorphous materials of all sorts, they were 1% high and 2% for 50 bond lengths, and 1% high and 13% for 53 coordination numbers. Between like materials the Tauc gap did no better than predicting no change. There were too few cases to judge dielectric constant κ. No formation energy or thermal conductivity was compared.", "properties": {"density": {"bar": "met", "least_change_taken_as_resolved": "10%"}, "Young's modulus": {"bar": "missed, with an error in a change of 20%, against a bar of 13% and 44% for predicting no change", "least_change_taken_as_resolved": "22%"}, "refractive index": {"bar": "missed, with an error in a change of 11%, against a bar of 3.5% and 22% for predicting no change", "least_change_taken_as_resolved": "13%"}, "mean bond length": {"bar": "missed, with an error in a change of 2.7% among films, against a bar of 2% and 22% for predicting no change", "least_change_taken_as_resolved": "4%"}, "mean coordination number": {"bar": "missed, with an error in a change of 13% (15% among films), against a bar of 10% and 69% for predicting no change", "least_change_taken_as_resolved": "17%"}}, "failed": {"Tauc gap, between like materials": "an error in a change of 29%, against a bar of 9% and 24% for predicting no change"}}, "atoms_in_the_cell": {"Ge": 48, "S": 8, "Se": 23, "Te": 21}, "density_g_per_cm3": 4.961, "youngs_modulus_gpa": 27.571, "mean_coordination": 3.02, "mean_bond_length_angstrom": 2.566, "formation_energy_ev_per_atom": -0.057, "bulk_modulus_gpa": 21.609, "shear_modulus_gpa": 10.708, "failures": [], "structure_from_the_learned_potential": {"cubic_cell_side_angstrom": 13.986, "positions_angstrom": {"Ge": [[6.279, 2.256, 2.724], [5.532, 11.906, 11.797], [12.095, 0.668, 0.364], [1.425, 13.317, 5.939], [12.837, 9.851, 2.064], [11.258, 2.296, 3.664], [8.971, 6.075, 12.125], [9.862, 7.796, 4.947], [9.853, 7.631, 7.487], [7.606, 2.01, 11.023], [12.901, 6.324, 9.805], [5.9, 7.059, 5.954], [0.638, 5.719, 3.697], [6.835, 13.345, 5.727], [9.399, 3.541, 12.015], [8.882, 0.409, 2.177], [2.829, 2.359, 4.178], [2.17, 10.859, 10.594], [5.812, 4.876, 11.575], [6.941, 4.452, 6.987], [5.756, 2.642, 9.383], [11.517, 10.563, 0.068], [13.568, 10.183, 10.563], [2.378, 3.792, 10.837], [7.958, 12.754, 9.116], [9.671, 2.138, 0.208], [12.141, 8.445, 4.037], [1.57, 2.565, 13.959], [10.604, 3.748, 8.534], [6.375, 8.572, 4.019], [0.388, 2.648, 3.303], [8.234, 5.883, 2.038], [12.217, 8.934, 12.271], [5.19, 11.366, 6.775], [9.304, 12.826, 12.431], [3.054, 11.978, 0.6], [12.313, 5.147, 0.554], [13.475, 1.927, 6.938], [3.032, 0.646, 7.551], [3.937, 8.787, 13.582], [0.59, 8.612, 0.847], [11.701, 9.476, 7.701], [2.319, 9.021, 4.609], [5.114, 0.041, 2.009], [3.677, 8.199, 8.272], [0.61, 11.041, 5.032], [3.754, 4.709, 0.796], [0.73, 4.083, 6.539]], "S": [[2.715, 2.805, 6.458], [0.672, 2.766, 11.929], [13.813, 0.799, 4.939], [10.813, 3.472, 1.704], [1.832, 10.029, 13.545], [1.352, 4.478, 1.085], [6.866, 6.885, 12.025], [12.605, 6.159, 2.648]], "Se": [[3.882, 2.29, 0.039], [3.424, 5.581, 12.071], [13.974, 7.537, 5.32], [13.807, 8.524, 8.721], [0.252, 11.655, 2.715], [8.577, 9.568, 4.024], [11.252, 13.873, 2.633], [5.285, 4.988, 8.961], [3.769, 0.144, 4.14], [5.247, 10.785, 0.307], [8.229, 11.162, 10.882], [8.478, 4.605, 8.972], [8.706, 12.165, 6.939], [9.097, 5.61, 4.232], [3.416, 7.107, 5.847], [9.241, 11.029, 0.287], [9.175, 0.702, 9.785], [12.163, 10.599, 5.54], [13.74, 7.21, 13.045], [11.468, 3.448, 10.748], [3.653, 1.866, 10.226], [0.525, 0.911, 1.366], [6.277, 1.981, 7.195]], "Te": [[4.718, 4.134, 3.695], [12.947, 12.465, 13.036], [0.488, 0.078, 8.521], [11.694, 11.529, 9.322], [4.343, 9.373, 10.973], [2.808, 13.026, 12.019], [5.417, 13.039, 9.161], [4.585, 10.516, 3.99], [7.311, 3.72, 0.753], [6.267, 9.048, 7.754], [6.893, 0.334, 12.967], [2.648, 10.794, 7.787], [10.905, 1.611, 7.09], [11.853, 5.721, 7.323], [1.439, 5.232, 8.864], [8.38, 1.98, 4.379], [7.189, 12.468, 3.061], [2.411, 7.478, 2.309], [10.336, 7.898, 10.734], [6.204, 7.427, 1.694], [10.057, 6.898, 0.449]]}}, "structure_relaxed_by_dft": {"cubic_cell_side_angstrom": 14.023, "positions_angstrom": {"Ge": [[6.337, 2.231, 2.794], [5.341, 12.054, 11.821], [12.139, 0.75, 0.395], [1.456, 13.304, 5.833], [12.884, 9.877, 2.046], [11.256, 2.354, 3.599], [8.978, 6.099, 12.139], [9.997, 7.805, 4.941], [9.956, 7.701, 7.491], [7.594, 1.977, 11.041], [12.952, 6.429, 9.921], [6.018, 6.997, 6.032], [0.661, 5.718, 3.741], [6.865, 13.28, 5.808], [9.368, 3.522, 12.083], [8.849, 0.36, 2.208], [2.808, 2.326, 4.166], [2.084, 11.604, 10.369], [5.841, 4.933, 11.601], [6.949, 4.406, 7.002], [5.732, 2.642, 9.43], [11.487, 10.584, 0.083], [13.69, 10.414, 10.616], [2.389, 3.821, 10.892], [7.816, 12.719, 9.173], [9.626, 2.109, 0.187], [12.241, 8.523, 4.041], [1.657, 2.585, 0.017], [10.638, 3.808, 8.624], [6.513, 8.436, 4.048], [0.358, 2.58, 3.304], [8.334, 5.829, 2.006], [12.294, 9.07, 12.275], [5.166, 11.195, 6.52], [9.253, 12.786, 12.437], [3.198, 11.954, 0.801], [12.396, 5.23, 0.542], [13.515, 1.947, 6.963], [3.006, 0.534, 7.49], [3.908, 8.869, 13.427], [0.655, 8.632, 0.921], [11.85, 9.511, 7.708], [2.325, 8.979, 4.878], [5.139, 0.019, 1.999], [3.692, 8.075, 8.314], [0.672, 11.084, 4.803], [3.817, 4.815, 0.83], [0.807, 4.058, 6.538]], "S": [[2.751, 2.751, 6.48], [0.688, 2.847, 12.039], [13.827, 0.76, 4.971], [10.79, 3.502, 1.622], [1.85, 10.113, 13.711], [1.442, 4.487, 1.133], [6.866, 6.949, 12.086], [12.667, 6.199, 2.663]], "Se": [[3.973, 2.34, 0.046], [3.46, 5.635, 12.089], [14.019, 7.539, 5.394], [13.909, 8.617, 8.808], [0.103, 11.848, 2.598], [8.63, 9.592, 4.168], [11.28, 13.978, 2.647], [5.277, 4.983, 8.956], [3.758, 0.113, 4.117], [5.366, 10.809, 0.144], [8.041, 11.135, 10.949], [8.485, 4.633, 9.0], [8.619, 11.976, 7.05], [9.149, 5.622, 4.233], [3.605, 6.853, 5.899], [9.22, 11.09, 0.355], [9.089, 0.631, 9.739], [12.279, 10.649, 5.543], [13.801, 7.302, 13.085], [11.47, 3.467, 10.841], [3.632, 1.874, 10.271], [0.614, 0.884, 1.364], [6.269, 1.968, 7.243]], "Te": [[4.709, 4.097, 3.687], [12.882, 12.544, 13.111], [0.533, 0.104, 8.55], [11.709, 11.577, 9.289], [3.938, 9.711, 10.842], [2.797, 13.246, 12.459], [5.245, 13.121, 9.172], [4.648, 10.267, 3.851], [7.307, 3.682, 0.749], [6.295, 9.035, 7.787], [6.82, 0.275, 12.961], [2.665, 10.458, 7.368], [10.921, 1.705, 7.126], [11.915, 5.776, 7.42], [1.402, 5.192, 8.905], [8.475, 2.034, 4.413], [7.128, 12.448, 3.157], [2.438, 7.454, 2.373], [10.434, 7.911, 10.784], [6.335, 7.433, 1.68], [10.126, 6.946, 0.433]]}}, "run_times": ["melt and quench on a learned NEP in LAMMPS, and an anneal on PET-MAD-S 1.6, 6 runs (100 atoms): 1,401 to 1,432 s each on 4 vCPUs (AMD EPYC).", "r²SCAN+rVV10 relaxation in VASP, 6 runs (100 atoms): 468 to 1,188 s each on 16 vCPUs (AMD EPYC, Intel Xeon).", "r²SCAN response to a field in VASP, 4 runs (100 atoms): 1,997 to 2,566 s each on 16 vCPUs (AMD EPYC).", "r²SCAN+rVV10 force constants in VASP, 4 runs (100 atoms): 430 to 620 s each on 16 vCPUs (AMD EPYC, Intel Xeon).", "r²SCAN+rVV10 elastic constants in VASP, 6 runs (100 atoms): 687 to 1,307 s each on 16 vCPUs (AMD EPYC, Intel Xeon).", "HSE06 levels in VASP, 4 runs (100 atoms): 132 to 246 s each on 16 vCPUs (AMD EPYC, Intel Xeon).", "r²SCAN optical spectrum in VASP, 4 runs (100 atoms): 458 to 880 s each on 16 vCPUs (AMD EPYC)."]}